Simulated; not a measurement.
{"material": "amorphous Al₅₅La₂₃Mg₂₂ oxynitride with 7% N", "nominal_atomic_percent": {"Al": 23.47, "La": 9.82, "Mg": 9.39, "N": 4.01, "O": 53.31}, "how_its_cells_were_made": "The learned potential PET-MAD-S 1.6 cooled 6 melts of about 102 atoms (starting temperature 3500 to 4000 K) at 77 to 87 K/ps, with its pressure corrected to DFT's, to 45% of their starting temperature, and then to 300 K in a few ps. VASP, in r²SCAN+rVV10 without spin, then relaxed each glass's atoms and volume at 0 K. Springs kept the hot anions from pairing. So fast a quench leaves more disorder than a real glass has, and the composition may really crystallise or unmix.", "cell": "Number 2 of 6. One cell's values scatter about the glass's.", "atoms_in_the_cell": {"Al": 24, "La": 10, "Mg": 10, "N": 4, "O": 55}, "structure": {"method": "A learned potential's quench, last relaxed in r²SCAN+rVV10 by our DFT code.", "cubic_cell_side_angstrom": 10.901, "positions_angstrom": {"Al": [[5.32, 8.44, 1.95], [6.1, 3.56, 7.77], [4.04, 4.36, 9.69], [6.2, 6.19, 4.18], [8.63, 4.18, 1.64], [0.57, 5.15, 2.07], [2.49, 0.02, 0.54], [4.77, 10.03, 10.29], [9.95, 1.93, 3.49], [8.13, 3.94, 4.74], [5.39, 8.3, 6.77], [10.69, 2.13, 0.44], [5.53, 1.73, 10.65], [10.33, 6.59, 0.01], [4.55, 10.87, 4.81], [10.78, 9.23, 9.39], [8.45, 8.31, 7.48], [9.2, 1.37, 6.13], [6.38, 1.87, 5.75], [10.72, 6.41, 8.15], [2.36, 5.15, 3.97], [0.77, 1.19, 8.8], [2.18, 0.99, 3.5], [2.43, 3.31, 1.44]], "La": [[10.11, 6.87, 4.86], [6.88, 6.18, 9.73], [2.94, 7.0, 0.1], [3.11, 5.96, 6.95], [10.53, 9.79, 2.29], [0.96, 3.09, 6.06], [0.27, 9.87, 6.16], [7.91, 9.67, 10.71], [7.47, 9.7, 4.17], [2.82, 8.63, 3.86]], "Mg": [[8.14, 6.85, 1.97], [3.83, 1.62, 8.24], [1.21, 4.05, 9.33], [4.46, 3.16, 4.04], [9.15, 3.69, 9.48], [6.19, 0.01, 7.79], [7.96, 1.71, 1.67], [5.42, 0.76, 2.31], [2.84, 9.44, 8.47], [5.63, 4.47, 1.55]], "N": [[5.53, 1.4, 4.27], [5.72, 8.66, 0.17], [8.53, 3.1, 3.14], [2.74, 0.01, 4.97]], "O": [[2.03, 2.24, 8.09], [4.94, 4.88, 8.06], [0.35, 7.55, 9.56], [10.04, 1.17, 1.84], [2.65, 5.45, 9.21], [2.98, 3.96, 5.1], [7.44, 4.06, 8.78], [5.53, 7.04, 5.58], [6.81, 3.58, 5.93], [0.69, 5.0, 7.37], [0.45, 7.67, 6.9], [10.59, 1.13, 7.16], [3.19, 2.2, 2.6], [1.26, 1.03, 10.71], [3.84, 8.06, 7.59], [5.48, 9.9, 5.98], [9.02, 8.24, 3.06], [4.96, 2.81, 9.44], [6.08, 2.42, 1.24], [10.67, 2.49, 9.51], [1.07, 10.28, 8.53], [0.56, 5.06, 3.87], [10.33, 9.78, 0.06], [0.75, 1.92, 3.95], [4.28, 0.55, 0.47], [8.96, 6.68, 7.81], [4.88, 5.4, 10.85], [10.38, 5.24, 9.73], [7.61, 0.81, 6.5], [5.4, 1.94, 7.19], [2.53, 4.91, 2.23], [2.0, 10.62, 2.2], [4.99, 9.84, 3.18], [9.76, 5.52, 1.71], [7.33, 5.21, 1.09], [2.85, 3.45, 10.69], [8.86, 8.77, 5.84], [6.74, 8.53, 7.94], [7.94, 5.68, 4.43], [4.33, 10.66, 8.64], [2.56, 6.63, 4.8], [9.45, 3.06, 5.63], [6.45, 0.42, 9.85], [9.47, 0.49, 4.55], [8.96, 2.95, 0.4], [7.41, 10.77, 1.96], [0.65, 3.46, 1.32], [0.55, 8.73, 4.17], [5.35, 4.81, 3.46], [3.77, 7.64, 2.08], [8.7, 7.37, 0.05], [0.85, 6.7, 1.14], [2.94, 9.45, 10.5], [6.46, 7.49, 2.93], [9.29, 9.47, 8.5]]}}, "density": {"method": "The volume that VASP's r²SCAN+rVV10 gave after the learned potential's quench.", "known_error": "It was 4% from the measured density (root mean square) in 45 oxide glasses and dense films.", "g_per_cm3": 4.12}, "thermal_conductivity": {"method": "Calculated by the harmonic theory of Allen and Feldman, in r²SCAN+rVV10 without spin, by our plane-wave PAW DFT code. That relaxed the cell's atoms again at its volume, to 0.003 eV/Å, and found its force constants by perturbation theory, at 500 eV and Γ. They were interpolated to 4×4×4 wavevectors, with the long-ranged forces of the Born charges. A mode's diffusivity sums its couplings to the others by the heat flux, and we gave that sum's delta function a Gaussian's standard deviation of 1.2 meV, which is four spacings of the lower half of the modes. The modes have Bose–Einstein statistics, and the structure is frozen at every temperature. Anharmonicity, the long free paths of sound waves, any electrons' heat and a film's interfaces are left out.", "known_error": "It usually reads low, and it failed its check on films. For about 55 bulk oxide glasses at room temperature, it gave a median 0.8 of the measured value, and 0.65 to 1.1 for eight in ten. About a quarter of those were measured as diffusivities, which we multiplied by our own heat capacities. For 19 oxide and nitride films the median was 0.8 too, but that range was 0.5 to 1.6, and it predicted the changes between one laboratory's films no better than assuming none. In–Zn and In–Ga–Zn oxides read 0.45 to 0.75, and no oxide of Hf or Zr could be checked. Other temperatures are nearly unchecked, and the cold values can be much lower still, as Si₃N₄'s was at 100 K.", "at_300_k_w_per_m_k": 0.986, "along_x_y_and_z_at_300_k_w_per_m_k": [1.05, 0.914, 0.994], "by_temperature_w_per_m_k": {"100 K": 0.416, "150 K": 0.631, "200 K": 0.79, "250 K": 0.904, "300 K": 0.986, "400 K": 1.09, "500 K": 1.15, "600 K": 1.18}}, "dielectric_response": {"method": "Perturbation theory in r²SCAN+rVV10 by our DFT code, on a shifted 2×2×2 mesh, with the ions' part from the harmonic modes at Γ. One soft mode can dominate that part in a cell.", "known_error": "These weren't themselves checked against measurements. In 356 oxide cells both constants were a median 2% above those of a method in VASP, whose static constant erred by about 25% against measured oxides. That one was 1.6 to 1.8 times too high for five of nine films with much La or Zr, and only 0.4 to 0.6 of the four highest measured constants, those of Nb₂O₅, SrTa₂O₆, LaLuO₃ and a bismuth borate.", "electronic_dielectric_constant": 3.35, "static_dielectric_constant": 14.8, "mean_born_charges_e": {"Al": 2.64, "La": 3.92, "Mg": 2.04, "N": -2.27, "O": -2.07}}, "run_times": ["r²SCAN+rVV10 relaxation, perturbation theory with a field and Allen–Feldman sums in our DFT code (103 atoms): 453 s on 16 vCPUs (AMD EPYC)."]}